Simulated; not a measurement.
{"formula": "MgHgZn2Se4", "space_group": "I-42m", "property": "point defect", "of": {"defect": "Li on Zn's site"}, "method": {"name": "HSE06 supercell at one k-point, with the atoms held where r²SCAN+rVV10 left them after a search in PBEsol, and corrected for its size", "program": "VASP 6.6.1, with our DFT code for the band gap and the permittivities, and pydefect 0.10.1 for the correction", "known_error": "Only two deep acceptors' levels were checked, which were 0.06 and 0.13 eV deeper than measured; it binds localised holes less deeply than our study in r²SCAN, by up to 2 eV in the widest gaps."}, "notes": ["Charges from +3 to −1 were calculated, in a supercell of 48 atoms whose images lie 10.9 Å apart. There, at one mean-value k-point, away from Γ, VASP relaxed 14 defect structures with PBEsol, and then, with r²SCAN+rVV10, the best at each charge that the defect held. A relaxation stops, often at its first step in the second functional, once it is predicted to gain under 4 meV more in the first or 8 meV in the second, and that gain is counted. One that runs out of steps may have up to 50 meV left. The size correction (after Kumagai and Oba) uses a static permittivity of 10.7 to 10.8 by axis.", "This Li has no valence electron left to give once the defect's charge is −1, so at +1 the further holes are on the host's atoms. Only the nearest neighbours are listed, so longer bonds may be left out.", "The remaining notes are on the crystal's structure and ground state.", "The gap in r²SCAN+rVV10 is typically 20 to 30% too narrow, by our tests.", "With spin–orbit coupling a gap in r²SCAN+rVV10 is usually too narrow, so it needn't be nearer the real one than the gap without."], "caution": "Some of these results are doubtful; see the notes after them.", "values": {"host_band_gap_eV": 1.98, "stable_charges": [1, -1], "further_charges_may_be_stable": true, "transition_levels": [{"charges": "+1/-1", "above_valence_band_eV": 0.12, "below_conduction_band_eV": 1.86}]}, "structure": {"cell": {"a": 5.789, "c": 11.845}, "sites": [["Mg", "2a", 0, 0, 0], ["Hg", "2b", 0, 0, 0.5], ["Zn", "4d", 0, 0.5, 0.25], ["Se", "8i", 0.2421, 0.2421, 0.1352]], "relaxed_in": "r²SCAN+rVV10", "starting_structure": "a calculated one from the Alexandria database"}, "ground_state": {"method": "r²SCAN+rVV10", "program": "our DFT code", "energy_above_hull_meV_per_atom": 29, "magnetic_order": "none"}, "notes_on_the_results": {"notes": ["VASP then ran HSE06 on four of the defect's structures and on the perfect cell, with the atoms held. Those are the states that were stable in r²SCAN or might become so, and the hybrid hasn't tested any other charge. The valence-band top is the perfect cell's highest level, moved by r²SCAN's step from its k-point to the true top, and the gap of 2.0 eV is HSE06's by our DFT code. These values leave out spin–orbit coupling, which narrows the ground state's gap by 0.11 eV.", "As the Fermi level rises through the gap, the defect's charge goes from +1 to −1. (+1/−1) lies 0.12 eV above the valence-band top and 1.86 eV below the conduction-band bottom. It takes more than one electron at once, but there the charge 0 lies 0.04 eV higher by a hydrogen-like estimate, so near that a negative U isn't shown.", "Counting from the valence-band top, the study from r²SCAN+rVV10's energies, in the same gap, has (0/−1) at 0.21 eV. That study's energy at a charge of 0 isn't plain r²SCAN's, whose self-interaction tends to spread a carrier. The trapped hole's energy is taken from its orbital, as calculated in the same structure without that carrier.", "At a charge of −1, it has 4 Se at 2.49 Å, where Zn had 4 Se at 2.46 Å. At a charge of +1, it has 4 Se at 2.38 to 2.54 Å, where Zn had 4 Se at 2.46 Å, and lies 0.6 Å off the site, and 2 Se atoms have moved 0.8 Å off their sites, and two Se have formed a bond of 2.44 Å.", "No starting structure put a second hole into the first one's distortion, so a state with two may lie lower than any here, which would deepen its level or add one.", "A charge of 0 came out stable in r²SCAN, and here its energy is only an estimate, so the level that skips it may be false."]}, "run_times": {"this_property": ["Our DFT code, r²SCAN single point, 2 runs (8 atoms): 5 s (75 k-points) and 17 s (200 k-points) on 4 vCPUs (AMD EPYC).", "Our DFT code, r²SCAN single point with band energies, 2 runs (8 atoms, 75 k-points): 11 s (bands at 3 k-points) and 13 s (bands at 49 k-points) on 4 vCPUs (AMD EPYC).", "Our DFT code, HSE06 single point (8 atoms, 75 k-points): 39 s on 16 vCPUs (AMD EPYC).", "Our DFT code, r²SCAN single point with band energies (8 atoms, 5×5×5 k-mesh, bands at 4 k-points): 11 s on 4 vCPUs (AMD EPYC).", "Our DFT code, r²SCAN DFPT Γ-point phonons, permittivity and Born charges with their ground state (8 atoms, 147 k-points, further k-points of its own for the field's response): 54 s on 16 vCPUs (AMD EPYC).", "pydefect, finite-size charge corrections, 20 runs: 2 to 4 s each on 4 vCPUs (AMD EPYC), summing to 64 s.", "Its runs, timed or not, include those on the perfect crystal, and the semilocal search for the defect's structures."]}}